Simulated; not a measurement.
{"formula": "Au5AlSn", "space_group": "C2/c", "property": "plasma frequency and Fermi velocity", "method": {"name": "r²SCAN", "program": "The DFT code and BoltzTraP2 26.3.1", "known_error": "In our tests on 28 metals, its plasma frequencies missed the measured ones by 13% in the median and were mostly too high, most of all in the magnets Fe and FeSn, at 1.7 and 2.6 times the measured."}, "notes": ["BoltzTraP2 interpolated the bands from 4906 irreducible k-points. The sums over the Fermi surface are at 300 K, without spin–orbit coupling. The plasma frequency is Drude's, unscreened. All electrons are taken to have one mean free path λ, which isn't calculated. Correlations that make electrons heavier are left out."], "values": {"plasma_frequency_eV": 5.54, "rms_fermi_velocity_1e5_m_per_s": 8.51, "resistivity_times_mean_free_path_1e-16_ohm_m2": 14.5, "lowest_plasma_frequency_eV": 5.04, "highest_plasma_frequency_eV": 5.94, "resistivity_times_mean_free_path_along_best_axis_1e-16_ohm_m2": 12.8, "resistivity_times_mean_free_path_along_worst_axis_1e-16_ohm_m2": 17.6}, "structure": {"cell": {"a": 6.676, "b": 12.338, "c": 6.821, "beta": 101.54}, "sites": [["Au", "4e", 0, 0.1715, 0.25], ["Au", "8f", 0.1163, 0.3703, 0.9432], ["Au", "8f", 0.1854, 0.1837, 0.669], ["Al", "4e", 0, 0.452, 0.25], ["Sn", "4a", 0, 0, 0]], "relaxed_in": "r²SCAN", "starting_structure": "a calculated one from the Alexandria database"}, "ground_state": {"method": "r²SCAN", "program": "dft", "energy_above_hull_meV_per_atom": 91, "magnetic_order": "none"}, "notes_on_the_results": {"notes": ["The plasma frequency is 5.94 eV at 3° from [101], 5.61 along b and 5.04 at 4° from [10−1], with a root mean square of 5.54. On their own k-mesh, these sums have 0.32 states per eV and atom at the Fermi level.", "The resistivity times λ is 12.8 × 10⁻¹⁶ Ω m² at 4° from [101], 13.9 along b and 17.6 at 6° from [10−1], with a harmonic mean of 14.5."]}, "run_times": {"this_property": ["r²SCAN single point with band energies, 17 runs (14 atoms, 192 k-points): from 13 s (bands at 94 k-points) to 1.9 min (bands at 597 k-points) on 16 vCPUs, summing to 13 min.", "BoltzTraP2, band interpolation and Boltzmann transport, 4 runs (14 atoms, 8 bands): from 7 s (94 irreducible k-points) to 18 s (1,590 irreducible k-points) on 4 vCPUs (Intel Xeon), summing to 46 s.", "BoltzTraP2, band interpolation and Boltzmann transport (14 atoms, 8 bands, 4,906 irreducible k-points): 60 s on 32 vCPUs (Intel Xeon).", "Together these used 4.0 vCPU-hours."]}}